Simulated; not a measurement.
{"formula": "Zn2(BO3)Cl", "space_group": "R-3c", "property": "Bader charges", "method": {"name": "r²SCAN, with Bader's analysis of the density", "program": "our DFT code", "known_error": "In our tests on over 100 crystals, our DFT code's and VASP's mean charges of an element differed by 0.01 e in the median, and by about 0.3 e at most, in perchlorates, where our DFT code's match a calculation with all the electrons."}, "notes": ["A Bader charge is not an oxidation state: in a salt it's usually smaller, and in an alloy it also counts how the atoms share the space.", "Our own script averages the atoms' charges, and gives any maximum of the density on a bond between two like atoms of a non-metal or metalloid to those atoms.", "The remaining notes are on the crystal's structure and ground state.", "The gap in r²SCAN is typically 20 to 30% too narrow, by our tests."], "structure": {"cell": {"a": 4.979, "c": 35.329}, "sites": [["Zn", "12c", 0, 0, 0.0646], ["B", "6a", 0, 0, 0.25], ["O", "18e", 0.2758, 0, 0.25], ["Cl", "6b", 0, 0, 0]], "relaxed_in": "r²SCAN", "starting_structure": "a calculated one, made by putting other elements into a structure from the Materials Project or the Crystallography Open Database and relaxing it with the learned potential PET-OMat"}, "values": {"mean_charges_e": {"Zn": 1.35, "B": 2.42, "O": -1.48, "Cl": -0.67}, "mean_basin_volumes_Å3": {"Zn": 11.3, "B": 1.7, "O": 16.5, "Cl": 35.0}}, "ground_state": {"method": "r²SCAN", "program": "our DFT code", "energy_above_hull_meV_per_atom": 14, "magnetic_order": "none"}, "notes_on_the_results": {"notes": ["The basins leave out 14% of the cell, where the density is under 0.001 electrons per bohr³."]}, "run_times": {"this_property": ["Our DFT code, r²SCAN single point with Bader charges (14 atoms, 200 k-points): 14 s on 4 vCPUs (AMD EPYC)."]}}